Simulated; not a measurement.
{"film": "amorphous Ga–Zn oxide (Ga:Zn = 2:1)", "defect": "one H in an oxygen vacancy", "method": "Plane-wave PAW DFT in VASP 6.6.1, with the potentials In_d, Ga_d_GW, Zn, O and H, at 450 eV, in a periodic amorphous cell of about 72 metal atoms, made self-consistent at the one k-point (¼, ¼, ¼). Each run begins with a rough one in PBEsol, which in a charged cell gives a BRMIX warning, as it starts from neutral atoms. Every run is a single point at a structure that r²SCAN relaxed in our DFT code, in a cell that a learned potential had quenched. A defect's structure is a minimum from a search about one site. It needn't be the lowest there, nor its charge the stable one. The cell has one defect for about 100 O, and a uniform background cancels any charge. Its O are matched to the perfect film's by the least movement, which also names any vacant site, and a distance from the defect is from the nearest of that site and its H. r²SCAN and LAK are meta-GGAs, and HSE06 is a screened hybrid. A quadrupole coupling, as NMR sees it, is C_Q = eQV_zz/h, where V_zz is the largest principal value in size of the electric field gradient at the nucleus, with the atoms at rest and no spin. η is that tensor's asymmetry, from 0 to 1, and near 1 the sign of C_Q means little. Q is 2.85783 for ²H, −25.58 for ¹⁷O, 772 for ¹¹⁵In, 107 for ⁷¹Ga and 122 for ⁶⁷Zn, in mb (Pyykkö, Mol. Phys. 116, 1328, 2018), the last good to 8%. The cores are frozen, so their polarisation is left out. The atoms described are any H, any hydroxyl's O, the nearest metal to any H on metal and, where electrons are trapped, the nearby metal or pair of metals whose spheres gain most s electrons in r²SCAN. Beside an H, those must also match the metals that hold the electrons in our DFT code. If that leaves no O or no metal, the most changed one is added, which is that within 4 Å whose 1s level the defect moves most, up or down. In, Ga and Zn count as bonded to O within 2.65, 2.35 and 2.5 Å, and to H within 2.45, 2.2 and 2.25, and H to O within 1.3.", "film's_making": "The film is modelled by 8 cubic, periodic and stoichiometric cells of 168 atoms, with no surface and no hydrogen of their own. A learned potential cooled each from a melt, at 10 K/ps from 1,900 to 700 K, at no pressure. r²SCAN relaxed the cells to zero pressure, though a cube keeps a shear stress of about 1 GPa, and aged them: it put a vacancy (neutral, and +2) or a proton at each O, or a hydride beside each metal atom, relaxed, undid that and relaxed again, and kept any form that was over 0.04 eV lower with no O–O or metal–metal bond. A wider search can still find lower ones. A sputtered or ALD film isn't made so, and its structure may differ.", "known_errors": "Against PySCF's r²SCAN with all electrons in 11 small molecules, the gradients at In, Ga and Zn were on average 10 to 12% too small with the usual potentials, and 2 to 4% with semicore ones, which free the next s and p shells. With either they were about 4% too small at O, and 3% too large at H. In four cells of amorphous InGaZnO₄, semicore potentials raised In's by 10%, Ga's by 9% and Zn's by 4%. No value here is corrected for that. In five defects' cells with the usual potentials, a cutoff of 600 eV or four k-points moved an element's in r²SCAN by under 1% on average. No larger cell was tried, and no second code has repeated a film.", "lab_check": "Against seven measured couplings of Zn, Ga and O in crystalline oxides and hydroxides, r²SCAN's median miss was 20%, which misses our bar of 15%, LAK's 20% and HSE06's 18%. r²SCAN's were 20 to 26% too small at three Ga, 43% at the one Zn, and up to 17% too large at three O. With semicore potentials, which we tried afterwards, its median miss was 18%. We found none at In or H, or in a film.", "series": "Quadrupole couplings: single H atoms in oxygen vacancies in amorphous Ga–Zn oxide (Ga:Zn = 2:1)", "cell": {"name": "cell 2, site 156", "atoms_with_no_defect": "Ga48 Zn24 O96", "side_Å": 12.77, "film's_density_g/cm³": 5.08}, "charge": "−1", "hydrogen_is": "H on metal", "metals_about_the_vacant_site_in_the_perfect_film": "Ga3", "atoms_within_4_Å_of_the_defect_or_described_below,_by_their_numbers_in_this_cell,_xyz_in_Å": "the vacant site: 0.12 -0.15 -0.43; H 167: 0.00 0.00 0.00; Ga 5: 1.09 -0.67 1.09; Ga 37: -1.77 -0.62 -0.50; O 152: -0.60 -2.07 -1.18; Ga 38: 1.02 -1.59 -1.98; O 150: 2.31 -0.51 -1.15; O 139: -0.23 -1.29 2.24; O 96: -2.46 0.51 0.85; O 125: 2.10 0.68 1.88; O 147: -2.32 0.22 -2.07; Ga 44: -1.41 1.59 2.09; O 76: 1.36 2.21 -2.03; Zn 56: 0.21 3.09 -0.59; O 130: 2.24 -2.07 0.93; Ga 12: 0.92 2.10 2.33; O 80: 0.96 -0.67 -3.56; Ga 16: 2.79 1.03 -1.99; O 131: -1.66 2.86 -0.92; O 100: -2.59 -2.26 0.40; Ga 39: -1.55 -2.51 1.98; O 99: 1.61 3.13 0.78; Ga 26: -2.17 2.04 -2.50; Ga 2: -1.41 -3.72 -0.60; Zn 70: 3.80 -1.20 0.21; O 122: 2.08 -3.14 -2.12", "about_this_form": ["Its H is bonded as at charge +1, and metals nearby trap the two further electrons. Except in Ga-rich films with no In, such forms nearly always lie over their site's form at +1 in HSE06, even with the Fermi level at the conduction edge."], "nuclei": [{"nucleus": "²H of atom 167", "is": "an H on metal", "neighbours_(and_how_many_O_each_metal_has)": "Ga at 1.68 Å (3 O), Ga at 1.94 Å (4 O); nearest O at 2.46 and 2.60 Å", "C_Q_MHz": {"r²SCAN": 0.057, "LAK": 0.059, "HSE06": 0.059}, "η": {"r²SCAN": 0.19, "LAK": 0.17, "HSE06": 0.2}}, {"nucleus": "¹⁷O of atom 152", "is": "the most changed O within 4 Å", "neighbours_(and_how_many_O_each_metal_has)": "Ga at 1.86 Å (4 O), Ga at 1.93 Å (5 O), Ga at 1.99 Å (4 O)", "from_the_defect_Å": 2.18, "in_the_perfect_film": "Ga at 1.85 Å (5 O), Ga at 1.94 Å (5 O), Ga at 1.97 Å (5 O)", "moved_from_there_Å": 0.37, "in_the_perfect_film_in_r²SCAN": {"C_Q_MHz": 5.13, "η": 0.55}, "C_Q_MHz": {"r²SCAN": 6.01, "LAK": 5.63, "HSE06": 6.23}, "η": {"r²SCAN": 0.42, "LAK": 0.43, "HSE06": 0.43}}, {"nucleus": "⁷¹Ga of atom 5", "is": "the nearest metal to an H on metal", "neighbours": "O at 1.82, 1.86 and 1.86 Å; H at 1.68 Å; nearest metal Zn at 2.91 Å", "from_the_defect_Å": 1.68, "in_the_perfect_film": "O at 1.81, 1.84, 1.86 and 1.88 Å; nearest metal Zn at 2.99 Å", "moved_from_there_Å": 0.03, "in_the_perfect_film_in_r²SCAN": {"C_Q_MHz": -14.6, "η": 0.14}, "C_Q_MHz": {"r²SCAN": -17.0, "LAK": 17.0, "HSE06": -17.5}, "η": {"r²SCAN": 0.99, "LAK": 1.0, "HSE06": 1.0}}, {"nucleus": "⁷¹Ga of atom 12", "is": "a metal with a share of the trapped electrons", "neighbours": "O at 1.88, 1.90 and 1.99 Å; nearest metal Ga at 2.40 Å", "from_the_defect_Å": 3.27, "in_the_perfect_film": "O at 1.82, 1.82, 1.85 and 1.93 Å; nearest metal Zn at 2.81 Å", "moved_from_there_Å": 0.3, "s_electrons_gained_in_r²SCAN": 0.12, "in_the_perfect_film_in_r²SCAN": {"C_Q_MHz": 23.1, "η": 0.85}, "C_Q_MHz": {"r²SCAN": 30.4, "LAK": 31.4, "HSE06": 31.2}, "η": {"r²SCAN": 0.51, "LAK": 0.58, "HSE06": 0.54}}, {"nucleus": "⁷¹Ga of atom 44", "is": "a metal with a share of the trapped electrons", "neighbours": "O at 1.88, 1.90 and 1.95 Å; nearest metal Ga at 2.40 Å", "from_the_defect_Å": 2.98, "in_the_perfect_film": "O at 1.79, 1.85, 1.87 and 1.89 Å; nearest metal Ga at 2.94 Å", "moved_from_there_Å": 0.67, "s_electrons_gained_in_r²SCAN": 0.08, "in_the_perfect_film_in_r²SCAN": {"C_Q_MHz": 16.3, "η": 0.37}, "C_Q_MHz": {"r²SCAN": 21.7, "LAK": 22.3, "HSE06": 22.3}, "η": {"r²SCAN": 0.49, "LAK": 0.48, "HSE06": 0.48}}], "other_atoms_within_4_Å": {"columns": "the atom (and its neighbours), its distance from the defect in Å, C_Q in MHz in the perfect film in r²SCAN, the same here in r²SCAN, LAK and HSE06, and η here in r²SCAN", "rows": ["Ga 37 (4 O and 1 H, was 5 O) 1.94 13.7 26.9 27.1 28.1 0.30", "Ga 38 (4 O, was 5 O) 2.30 -10.0 14.3 14.4 14.8 0.60", "O 150 (Ga2Zn) 2.34 3.84 3.98 3.76 4.12 0.93", "O 139 (Ga2Zn) 2.60 5.12 5.21 4.91 5.35 0.81", "O 96 (Ga3) 2.65 6.08 6.05 5.72 6.21 0.13", "O 125 (Ga3) 2.90 6.30 5.44 5.11 5.62 0.56", "O 147 (Ga2Zn) 2.96 5.73 5.98 5.59 6.15 0.62", "O 76 (Ga2Zn) 3.11 5.00 4.77 4.44 4.96 0.10", "Zn 56 (4 O, was 5 O) 3.15 -15.4 -22.0 -22.3 -23.0 0.49", "O 130 (GaZn2) 3.17 -3.93 -4.05 -3.87 -4.17 0.56", "O 80 (Ga3) 3.28 4.64 4.33 4.01 4.50 0.65", "Ga 16 (4 O) 3.31 -14.9 -13.0 -13.1 -13.6 0.42", "O 131 (Ga2Zn) 3.43 6.26 6.10 5.79 6.23 0.27", "O 100 (Ga4) 3.46 3.41 2.87 2.78 2.93 0.42", "Ga 39 (4 O) 3.55 19.0 21.9 22.0 22.7 0.28", "O 99 (Ga2Zn2) 3.61 -2.50 -3.00 -2.88 -3.10 0.96", "Ga 26 (4 O) 3.78 11.4 -14.4 -14.6 -15.3 0.59", "Ga 2 (5 O) 3.89 -20.3 -17.4 -17.6 -18.4 0.60", "Zn 70 (4 O) 3.89 28.4 33.3 33.9 33.7 0.18", "O 122 (Ga3) 3.96 5.78 5.85 5.40 6.09 0.28"]}, "run_times": ["r²SCAN ground state, with core levels and field gradients, in VASP, 2 runs (168 atoms): 451 to 690 s each on 16 vCPUs (AMD EPYC, Intel Xeon).", "LAK ground state, with core levels and field gradients, in VASP (168 atoms): 666 s on 16 vCPUs (AMD EPYC).", "HSE06 ground state, with core levels and field gradients, in VASP (168 atoms): 2,657 s on 16 vCPUs (Intel Xeon)."]}